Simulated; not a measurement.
{"formula": "Ba2NiWO6", "space_group": "Fm-3m", "property": "sound speeds, the Debye temperature, and rough estimates of the thermal conductivity", "method": {"name": "Christoffel's equation for sound, starting from the crystal as relaxed in vdW-DF2", "program": "VASP 6.6.1", "run_in": "vdW-DF2", "by_quantity": ["Debye temperature, longitudinal speed of sound, transverse speed of sound: vdW-DF2, from the elastic constants"], "in_general": "The elastic constants, from strained cells in the ground state's own method, give the speeds and the Debye temperature. Cahill's model gives the conductivity of a glass, and Slack's formula a rough one for the crystal, with no scattering calculated and the anharmonicity guessed from Poisson's ratio. In our test on 51 measured crystals, with r²SCAN's elastic constants, Slack's was typically off by a factor of 2.6, either way. The ground state's own program gives the stresses. Our own scripts fit the elastic constants to them, and apply the published formulas."}, "values": {"longitudinal_sound_speed_of_a_polycrystal_in_km/s": 5.25, "shear_sound_speed_of_a_polycrystal_in_km/s": 2.87, "Debye_mean_of_the_sound_speeds_in_km/s": 3.18, "highest_sound_speed_in_any_direction_in_km/s": 5.57, "lowest_sound_speed_in_any_direction_in_km/s": 2.34, "acoustic_impedance_of_a_polycrystal_in_MRayl": 37.5, "Debye_temperature_from_the_elastic_constants_in_K": 390, "least_lattice_thermal_conductivity_at_300_K_by_Cahill's_model_in_W/(m_K)": 0.93, "lattice_thermal_conductivity_at_300_K_by_Slack's_formula_in_W/(m_K)": 6.9}, "structure": {"cell": {"a": 8.295}, "sites": [["Ba", "8c", 0.25, 0.25, 0.25], ["Ni", "4a", 0, 0, 0], ["W", "4b", 0.5, 0.5, 0.5], ["O", "24e", 0.2623, 0, 0]], "relaxed_in": "vdW-DF2", "starting_structure": "a measured one from the Crystallography Open Database"}, "notes_on_the_results": {"notes": ["Sound, from the elastic constants by VASP's vdW-DF2: in a polycrystal 5.25 km/s lengthwise and 2.87 in shear, from a bulk modulus of 118 GPa, a shear modulus of 58.8 GPa and a density of 7.14 g/cm³. Its acoustic impedance is 37.5 MRayl.", "The three waves' speeds in km/s are 4.89, 3.29 and 3.29 along a. Over all directions they range from 2.34 to 5.57.", "Debye temperature: 390 K, from a mean speed of 3.18 km/s, which is over the single crystal's directions and weights the slowest waves most.", "Cahill's model gives 0.93 W/(m K) at 300 K for the conductivity that its lattice would have as a glass, which is roughly the least that it could have.", "Slack's formula gives 6.9 W/(m K) at 300 K, for 10 atoms in the primitive cell and a Grüneisen parameter of 1.69, which is only guessed from Poisson's ratio, 0.29. No scattering of phonons was calculated."]}, "run_times": {"this_calculation": ["The learned potential PET-OMat, finite-difference Hessian to precondition DFT's relaxation, 5 runs (20 atoms): 11 to 12 s each on 4 vCPUs (Intel Xeon), summing to 56 s.", "VASP, vdW-DF2 relaxation in a fixed cell for the elastic constants, 5 runs (20 atoms, 64 k-points, spin-polarised): from 4.9 min (2 steps) to 15 min (3 steps) on 32 vCPUs, summing to 58 min.", "Together these used 31 vCPU-hours."]}}